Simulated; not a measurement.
{"formula": "YMo2F11", "space_group": "Ibam", "property": "refractive index and optical absorption", "method": {"name": "r²SCAN+U by independent particles, moved to HSE06's gap, without excitons, local fields, phonons or spin–orbit coupling", "program": "dft", "known_error": "We have no test on magnets, and in our tests on 54 other crystals with direct gaps over 1.2 eV, it missed the refractive index measured below the gap by 3% on average."}, "notes": ["In a magnet one shift for all transitions is crude, and those within an ion's own shell, which colour many such crystals, are missing.", "The onsets share the error of HSE06's gap. In our one test on a magnet of a 4d or 5d metal HSE06's gap was about 2 eV wider than the measured one, and in 44 magnetic insulators of 3d metals it missed by 0.7 eV on average.", "Coordinates of k are in the reciprocal axes of the conventional cell.", "The remaining notes are on the crystal's structure and ground state.", "The gap in r²SCAN+U may be too narrow, but a U on Mo or W can also open a gap in a crystal that is really a metal.", "r²SCAN+U can choose the wrong magnetic order, or give one to a crystal that really has none."], "caution": "Some of these results are doubtful; see the notes after them.", "structure": {"cell": {"a": 7.542, "b": 9.705, "c": 10.578}, "sites": [["Y", "4a", 0, 0, 0.25], ["Mo", "8j", 0.1392, 0.3193, 0], ["F", "4d", 0.5, 0, 0], ["F", "8j", 0.1325, 0.7164, 0], ["F", "16k", 0.0959, 0.185, 0.1395], ["F", "16k", 0.2341, 0.0708, 0.3691]], "relaxed_in": "r²SCAN+U (U = 2.7 eV on Mo)", "starting_structure": "a calculated one from the Alexandria database"}, "values": {"refractive_index_at_long_wavelengths": 1.63, "electronic_permittivity": 2.66, "refractive_index_at_589_nm": 1.65, "refractive_index_at_589_nm_by_polarisation": {"along a": 1.67, "along b": 1.67, "along c": 1.63}, "birefringence_at_long_wavelengths": 0.03, "birefringence_at_589_nm": 0.035, "abbe_number": 35, "onset_of_direct_absorption_at_1_per_μm_eV": 3.78, "onset_above_band_gap_eV": 0.92, "onset_of_direct_absorption_at_10_per_μm_eV": 4.64, "direct_absorption_at_589_nm_per_μm": 0, "efficiency_of_an_ideal_solar_cell_0.5_μm_thick_by_direct_absorption_percent": 1.0}, "ground_state": {"method": "r²SCAN+U", "program": "dft", "energy_above_hull_meV_per_atom": 6, "magnetic_order": "antiferromagnetic"}, "notes_on_the_results": {"notes": ["Every transition is moved up by 0.27 eV, which makes the least direct gap 2.88 eV, as in HSE06. The band gap in HSE06 is 2.86 eV, and without phonons nothing is absorbed between the two.", "The transition across r²SCAN+U's least direct gap, at the zone-boundary point k = (0, 0, 1), is forbidden or nearly so: its Kane energy 2|p|²/m is under 0.01 eV. No transition at that point up to 3.0 eV higher has a mean Kane energy of 1 eV.", "Direct absorption that is under 1 per μm, but can still matter in a thick piece, begins at the least direct gap of 2.88 eV.", "Some polarisation reaches 1 per μm at 3.45 eV, but from 3.53 to 3.74 eV none does, and only at 4.55 eV do they all. By axis, it is first reached at 3.45 eV along a, 3.76 eV along b and 4.55 eV along c. In between, the strongest absorption falls back to 0.01 per μm, at 3.67 eV.", "Up to 10 eV, the mean ε₂, smoothed by 0.1 eV, has a peak of 0.47 at 4.6 eV.", "Sunlight (AM1.5G) offers 2.7 mA/cm² above the band gap of 2.86 eV, of which a film 500 nm thick on a mirror, with no reflection at its front, absorbs 0.4. With only the radiative loss of a perfect absorber with that gap, a film's efficiency would be 1.0%.", "A weaker band lies below the main absorption, and the onset at 1 per μm may be either's."]}, "run_times": {"this_property": ["HSE06 single point with band energies, 2 runs (28 atoms, 3×3×3 k-mesh, bands at 7 k-points, spin-polarised): 2.1 to 2.3 min each on 16 vCPUs (AMD EPYC).", "PBEsol+U single point, 2 runs (28 atoms, 2×2×2 k-mesh, spin-polarised): 13 to 17 s each on 4 vCPUs (AMD EPYC).", "PBEsol+U search for the lowest filling of the orbitals (28 atoms, 2×2×2 k-mesh, spin-polarised, light settings): 2.3 min on 4 vCPUs (AMD EPYC).", "r²SCAN+U single point with independent-particle optics (28 atoms, 96 k-points, 48-point k-mesh for the optics, 230 bands, k·p interpolation between the k-points, spin-polarised): 78 s on 16 vCPUs (AMD EPYC).", "r²SCAN+U single point with independent-particle optics (28 atoms, 96 k-points, 1 k-point for the optics, 74 empty bands, spin-polarised): 87 s on 16 vCPUs (AMD EPYC).", "Together these used 2.1 vCPU-hours."]}}